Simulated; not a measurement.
{"step": "AlCl3* → AlCl2* + Cl*", "covered_by": "Ru*, 24 in the cell, or 22.3 a nm²", "face": "RuAl(100)", "about": "Part of a network of reactions for the thermal atomic layer deposition of RuAl on itself. The slab was cut from the crystal at rev-vdW-DF2's lattice (a = 2.993 Å), and is 8.8 Å thick, with its lowest 57% of atoms held and Al outermost. In rev-vdW-DF2 it had the lowest surface energy of 8 endings of 5 low-index faces that aren't polar, each in its smallest cell, at chemical potentials midway between those of the film's equilibria with its two neighbouring solids. In rev-vdW-DF2's tests of this slab with Cl, CO and an adatom, a finer k-mesh than the energies' moved an energy of adsorption by up to 0.02 eV (0.9%), a wider cell (where the site was the same) by 0.02 eV (0.9%), and more held layers by 0.02 eV (1.2%), where the percentages are of those energies' mean size.", "method": "Plane-wave PAW DFT in our DFT code. rev-vdW-DF2 made the structures and vibrations, from starts that learned potentials proposed, and r²SCAN+rVV10, optB88-vdW and RPBE are single points on those structures. optB88-vdW is close kin to rev-vdW-DF2, so their agreement shows little. RPBE has no dispersion, so it binds large fragments too weakly, to the slab and to each other. A star marks what is adsorbed. Energies are electronic, with no zero-point energy unless they say so. PET-MAD ran with D3 dispersion. The slab is Al48Ru36, with its lowest 48 atoms held, in a cell of 1.07 nm² by 27.5 Å, with a dipole correction. Its k-mesh is 2×2 shifted for structures and 3×3 for energies, which are extrapolated from a Gaussian smearing of 0.2 eV. Each energy had a search for lower electronic states. rev-vdW-DF2's also tested for a magnet, and the other methods have spin only where it found one. In a bond or a structure the slab's atoms are marked (s) and the layer's (l), and z is from the slab's highest atom under the layer alone. Atoms count as bonded within 1.22 times the sum of their covalent radii plus 0.1 Å, and hollows of different stacking aren't told apart. Wavenumbers are with the slab held still, so by the reduced mass the stretch of a bond to one of its atoms is too low, by up to about half where that atom is much the lighter. The layer is held still too, so the stretch of a heavy atom's bond to one of its light atoms can be several times too low. The layer serves as the surface. Its atoms stay near their places in the lowest arrangement found in which all touch the slab, and none of the slab's moves by over about 1.8 Å. Each energy is taken against that layer alone. Whatever the equation names is added to the whole layer. Whether such a layer would form, or last at a process's temperature, isn't tested here. Each reactant and product is at its lowest found, in a cell of its own with the whole layer.", "the_layer_alone_in_rev-vdW-DF2": {"copies_by_their_bonds": {"Ru to 4 Al and 1 Ru": 12, "Ru to 1 Al": 12}, "contacts_of_bonding_length_between_copies": {"Ru–Ru": 96}}, "search": "The learned potential PET-MAD began 18 scans and 40 guesses with the bonds half made, and refined the lowest. DFT tried 4 of its lowest paths, and a lower one may exist. Moves between sites are taken to be faster than the step.", "known_errors": ["Against 15 barriers of small molecules on Ru, Rh, Ir and NiAl, derived from measurements (three are those of functionals that match molecular beams, one of them RPBE), the mean absolute error was 0.41 eV (46% of the mean size) in rev-vdW-DF2, 0.50 (55%) in r²SCAN+rVV10, 0.35 (39%) in optB88-vdW and 0.16 (18%) in RPBE. On average rev-vdW-DF2 put the 7 from the gas 0.56 eV (77%) too low, the 5 splittings on the surface 0.29 eV (31%) too low and the 3 recombinations 0.28 eV (22%) too high. In rev-vdW-DF2, 29 differences between them of over 0.2 eV (0.87 on average) were 58% off, and 86% had the right sign. So rev-vdW-DF2 missed our pass mark (0.2 eV and 25%, with differences under 50% off and 85% right in sign). RPBE met it. Trends between faces are barely tested. No measured case had a halogen, a precursor or a large ligand, or was on Mo or a silicide.", "In all 26 whole reactions that were checked against tabulated enthalpies (of metal halides, carbonyls and RuO₄), all four methods put the way from the gaseous precursor to the film too far uphill, by a mean 1.6 to 1.9 eV a molecule (47% to 57% of the mean size). Their spread doesn't show this error, and how it's shared among the steps is unknown.", "That check is of clean faces. Among spectators only two values were checked, water's binding among O on Ru and CO's barrier to burning among O on Rh (with 0.44 of a layer, against the measured 0.5), and the mean absolute error was 0.18 eV (20% of the mean size) in rev-vdW-DF2, 0.33 (37%) in r²SCAN+rVV10, 0.18 (21%) in optB88-vdW and 0.27 (30%) in RPBE. These are too few for a pass.", "A lower arrangement may exist. A fragment that is no step's reactant has seldom had such a start.", "Of 161 random states and tops on covered faces, a search twice as long from another seed found one lower by over 0.1 eV for 29 (18%), by 1.12 eV at most, and only a higher one for 25. It found one for 1 of the 2 that had none.", "In 14 random cases with no spin in the narrower cells, VASP's r²SCAN+rVV10 gave the saddles' heights over their two ends within 0.008 eV of this program's on average (1.0% of their mean size), and 0.04 eV at worst."], "outcome": "The top is a saddle that was converged on DFT's forces, with a negative curvature along its mode. DFT relaxations from its two sides gave the structures before and after it. Those could stop at 0.05 eV/Å, so either may be a shelf and no true minimum.", "top_above_the_reactants_eV": {"covered": {"rev-vdW-DF2": 0.48, "r²SCAN+rVV10": -0.06, "optB88-vdW": 0.36, "RPBE": -0.15, "range": "0.63 eV, 240% of their mean size (0.54 eV without RPBE)"}, "clean": {"rev-vdW-DF2": 0.57, "r²SCAN+rVV10": 0.69, "optB88-vdW": 0.54, "RPBE": 0.51}}, "top_above_the_free_molecule_eV": {"covered": {"rev-vdW-DF2": -3.61, "r²SCAN+rVV10": -3.85, "optB88-vdW": -3.5, "RPBE": -2.19, "range": "1.66 eV, 50% of their mean size (0.35 eV without RPBE)", "signs": "agree"}, "clean": {"rev-vdW-DF2": -1.98, "r²SCAN+rVV10": -1.97, "optB88-vdW": -2.03, "RPBE": -1.16}}, "rise_of_the_top_from_the_clean_face_eV": {"rev-vdW-DF2": -1.64, "r²SCAN+rVV10": -1.88, "optB88-vdW": -1.47, "RPBE": -1.03, "range": "0.85 eV, 56% of their mean size (0.41 eV without RPBE)", "signs": "agree"}, "rates": {"about": "By transition-state theory, at kT/h over the highest in free energy of the top and the two sides, with no tunnelling, diffusion or count of equivalent paths. Where two fragments meet, a constant is per site, and is to be multiplied by both coverages. The adsorbate's atoms vibrate harmonically on a rigid slab, with imaginary modes and those under 50 cm⁻¹ raised to that, which understates the entropy of what is loosely bound. They leave out the layer's own vibrations and the entropy of its arrangements. The products apart have no energy here, so no rise to them is counted.", "°C": [200, 300, 400], "forward": {"rev-vdW-DF2_zero_point_change_to_the_top_eV": -0.01, "rev-vdW-DF2_prefactor_over_the_top_at_300_°C_per_s": "1.8e+12", "log10_rate_constant_per_s": {"rev-vdW-DF2": [7.2, 8.1, 8.8], "r²SCAN+rVV10": [13.0, 12.9, 12.8], "optB88-vdW": [8.5, 9.2, 9.6], "RPBE": [13.0, 13.1, 13.1], "range": [5.8, 5.0, 4.3], "range_without_RPBE": [5.8, 4.8, 4.0]}}, "from_the_gas": {"about": "Of an ideal gas that is trapped at every collision, and then either leaves or takes this step, on 15 sites a nm².", "collisions_per_site_and_s_at_10_Pa": [7000.0, 6400.0, 5900.0], "log10_chance_per_collision": {"rev-vdW-DF2": [0.0, 0.0, 0.0], "r²SCAN+rVV10": [0.0, 0.0, 0.0], "optB88-vdW": [0.0, 0.0, 0.0], "RPBE": [0.0, 0.0, 0.0], "range": [0.0, 0.0, 0.0], "range_without_RPBE": [0.0, 0.0, 0.0]}}}, "in_rev-vdW-DF2": {"apart": {"AlCl3*": "Al to 3 Ru; Cl to 2 Ru; Cl to 1 Ru"}, "along_the_path": {"before": {"eV_against_the_top_on_the_structures_mesh": -0.08, "parting_Al1–Cl4_Å": 2.38, "bonded": "Al to 5 Ru; Cl to 1 Ru (×3)"}, "top": {"eV_against_the_top_on_the_structures_mesh": 0.0, "parting_Al1–Cl4_Å": 2.88, "bonded": "Al to 5 Ru; Cl to 1 Ru (×3)"}, "after": {"eV_against_the_top_on_the_structures_mesh": -0.74, "parting_Al1–Cl4_Å": 4.38, "bonded": "Al to 5 Ru; Cl to 1 Ru (×2); Cl to 4 Ru"}}, "at_the_top": {"bonds_to_the_slab_Å": {"Al1–Ru(l)": [2.58, 2.59, 2.59, 2.69, 3.04], "Cl2–Ru(l)": [2.45], "Cl3–Ru(l)": [2.46], "Cl4–Ru(l)": [2.3]}, "own_bonds_Å": {"Al1–Cl2": 2.27, "Al1–Cl3": 2.27}, "bader_charge_e": 0.11, "bader_charges_e": {"Al1": 1.93, "Cl2": -0.66, "Cl3": -0.66, "Cl4": -0.5}, "work_function_eV": {"the_layer_alone": 5.1, "with_it": 5.15}, "moment_of_the_cell_μB": {"the_layer_alone": 11.41, "with_it": 0.56}, "wavenumbers_cm-1": "77i 48 85 90 112 120 155 192 208 287 330 420", "sum_of_the_atoms_moments_without_their_signs_μB": {"about": "Some moments are opposed, so a change in the cell's moment may be one of their order.", "the_layer_alone": 11.9, "with_it": 7.8}, "structure_Å": "Al1 0.00 0.00 4.66; Cl2 2.01 0.36 5.65; Cl3 -1.99 -0.42 5.67; Cl4 -0.50 2.74 5.39; Ru(l) 2.09 0.46 3.20; Ru(l) -0.45 2.19 3.15; Ru(l) -0.03 0.12 1.62; Ru(l) -2.11 -0.38 3.22; Ru(l) 0.38 -1.97 3.04"}}, "notes": ["The clean face's top is no saddle.", "Where a top lies below the reactants or the products, the barrier is only the rise to the higher of those."], "doubts": ["Some of these results are doubtful; see the notes after them."], "notes_on_the_results": {"doubts": ["AlCl3* moves distant atoms of the slab or the layer by up to 0.46 Å, so its energy may include a change of the face itself.", "In rev-vdW-DF2 1 of 5 starts of AlCl3* didn't stay as they were. The lowest of those became AlCl2* + Cl*, 0.48 eV below the given state, which may be short-lived.", "On PET-MAD 75 of 112 starts of AlCl3* broke up, so it may split as it lands. Its state is only the lowest that stayed whole.", "The top had the program's warning on its electronic state: changed order.", "The layer itself may not last. In rev-vdW-DF2 a structure of it in which a copy rose out of contact with the slab lay 0.42 eV lower, and was set aside.", "The layer alone has a moment in r²SCAN+rVV10 that differs from rev-vdW-DF2's by over 2 μB, so that energy may include the slab's own magnetism."]}, "run_times": ["a search for a fragment's layers with the learned potential PET-MAD (109 atoms): 1,472 s on 16 vCPUs (AMD EPYC).", "anneals by molecular dynamics, and relaxations with a learned potential, and not DFT (108 atoms): 94 s on one shared H100.", "relaxations with a learned potential, and not DFT (108 atoms): 1 s on one shared H100.", "rev-vdW-DF2 relaxation of a slab in our DFT code, 3 runs (108 atoms): 149 to 585 s each on 16 vCPUs (AMD EPYC).", "rev-vdW-DF2 single point on a slab in our DFT code, with a search for lower electronic states, 3 runs (108 to 112 atoms): 185 to 846 s each on 32 vCPUs (AMD EPYC, Intel Xeon).", "a search for a fragment's poses with the learned potential PET-MAD (112 atoms): 688 s on 16 vCPUs (AMD EPYC).", "a search for a step's saddles with the learned potential PET-MAD (112 atoms): 932 s on 16 vCPUs (AMD EPYC).", "rev-vdW-DF2 search for a saddle and its ends in our DFT code, with the learned potential PET-MAD choosing the steps (112 atoms): 29,975 s on 16 vCPUs (Intel Xeon).", "r²SCAN+rVV10 single point on a slab in our DFT code, with a search for lower electronic states, 2 runs (108 to 112 atoms): 234 to 355 s each on 32 vCPUs (AMD EPYC).", "optB88-vdW single point on a slab in our DFT code, with a search for lower electronic states, 2 runs (108 to 112 atoms): 193 to 211 s each on 32 vCPUs (AMD EPYC).", "RPBE single point on a slab in our DFT code, with a search for lower electronic states, 2 runs (108 to 112 atoms): 167 to 240 s each on 32 vCPUs (AMD EPYC, Intel Xeon).", "rev-vdW-DF2 single point on a slab in our DFT code, with a search for lower electronic states (108 atoms): 405 s on 16 vCPUs (Intel Xeon).", "rev-vdW-DF2 force constants of an adsorbate by finite differences in our DFT code (112 atoms): 826 s on 16 vCPUs (AMD EPYC)."]}